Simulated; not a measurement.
{"formula": "IrSi3P2", "space_group": "P1", "property": "Mössbauer parameters", "of": {"nucleus": "193Ir"}, "method": {"name": "r²SCAN", "program": "dft", "known_error": "These runs use's own PAW data, which differ from the ground state's."}, "notes": ["Spin–orbit coupling is left out, which can move the gradients at and beside Ir. In our tests it moved some heavy elements' by next to nothing, and Bi's in Bi₂Se₃ by over half."], "structure": {"cell": {"a": 5.12, "b": 5.512, "c": 7.581, "alpha": 94.83, "beta": 93.4, "gamma": 109.32}, "sites": [["Ir", "1a", 0, 0, 0], ["Ir", "1a", 0.1248, 0.2476, 0.3958], ["Si", "1a", 0.1921, 0.7263, 0.8242], ["Si", "1a", 0.339, 0.998, 0.2262], ["Si", "1a", 0.4796, 0.2811, 0.6398], ["Si", "1a", 0.6946, 0.6108, 0.0847], ["Si", "1a", 0.7762, 0.2468, 0.1703], ["Si", "1a", 0.8132, 0.8711, 0.4942], ["P", "1a", 0.3161, 0.3879, 0.8979], ["P", "1a", 0.4302, 0.6502, 0.3099], ["P", "1a", 0.6303, 0.965, 0.7504], ["P", "1a", 0.9207, 0.5218, 0.5714]], "relaxed_in": "r²SCAN", "starting_structure": "a calculated one from the Alexandria database"}, "values": {"sites": {"Ir1": {"isomer_shift_mm_per_s": 0.08, "quadrupole_splitting_mm_per_s": 4.26, "Vzz_1e21_V_per_m2": 27.6, "asymmetry": 0.05, "Vzz_axis": "at 89° to its shortest bond (to Si)"}, "Ir2": {"isomer_shift_mm_per_s": 0.11, "quadrupole_splitting_mm_per_s": 3.67, "Vzz_1e21_V_per_m2": 23.7, "asymmetry": 0.13, "Vzz_axis": "at 38° to its shortest bond (to Si)"}}, "mean_isomer_shift_mm_per_s": 0.09}, "ground_state": {"method": "r²SCAN", "program": "dft", "energy_above_hull_meV_per_atom": 84, "magnetic_order": "none"}, "notes_on_the_results": {"notes": ["The parameters are for atoms at rest. Velocities are for the γ ray of 73 keV. The splitting has the sign of eQVzz, for the ground level's tabulated quadrupole moment Q of +751 mb (Stone, IAEA, INDC(NDS)-0833, 2021). A site's number counts its element's sites in the structure's order.", "By Löwdin's projections in the DFT code, Ir1's d orbitals hold 8.08 electrons, and dxy + dx²−y² − (dxz + dyz)/2 − dz² is +0.05, with z along the axis of Vzz; Ir2's d orbitals hold 8.08 electrons, and dxy + dx²−y² − (dxz + dyz)/2 − dz² is +0.04, with z along the axis of Vzz. These counts move charge from anions to cations, so they compare only between sites with like neighbours, and to about 0.03 electron. A positive imbalance makes Vzz more positive, but uneven p orbitals, which aren't counted, often outweigh it.", "The isomer shift is against Ir metal, from the density at the nucleus by a straight line that is fitted to the measured shifts of 7 sites. So few sites make the known error itself unsure, and five of them are complex ions, which we calculated in salts of our own choice.", "The remaining notes are on the crystal's structure and ground state.", "At its size, the gap in r²SCAN is typically 20 to 40% too narrow, by our tests, and can be under half the real one."]}, "run_times": {"this_property": ["r²SCAN single point with electric field gradients (12 atoms, 216 k-points): 71 s on 4 vCPUs (Intel Xeon).", "r²SCAN single point (12 atoms, 216 k-points): 16 s on 16 vCPUs (AMD EPYC).", "Together these used 9.0 vCPU-minutes."]}}